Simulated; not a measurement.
{"formula": "YCrSnO6", "space_group": "Cc", "property": "magnetic ordering temperature, exchange couplings and magnons", "method": {"name": "r²SCAN+U (U = 1 eV on Cr) fit to collinear orders' energies, with a classical Monte Carlo", "program": "The DFT code and UppASD 6.0.2", "known_error": "On oxides and fluorides with a U it was mostly too low, and came within a quarter of the measured ordering temperature for 7 of 9 in our first test but only 1 of 11 in a second, where it gave 0.1 to 2 times the measured one, and it was far too high for a ferromagnetic iodide."}, "notes": ["The couplings are from the energies of collinear orders, with the relaxed crystal held. 15 runs were made, in cells of up to 36 atoms. The k-meshes have 48 to 108 points.", "The Curie–Weiss temperature is much rougher than an ordering temperature, and can have the wrong sign where couplings compete.", "A coupling's neighbours are the number of such pairs that an atom of its first site has, on average.", "With the same couplings, quantum spins S would have mean-field and Curie–Weiss temperatures (S + 1)/S times as large as these classical ones.", "With a U the couplings and magnons may still be too strong. Classical spins order too low, which can hide that in the temperature.", "The values leave out spin–orbit coupling.", "The remaining notes are on the crystal's structure and ground state.", "r²SCAN+U can choose the wrong magnetic order, or give one to a crystal that really has none.", "With a U, an order of the d orbitals can distort a crystal far more than it really does."], "structure": {"cell": {"a": 5.182, "b": 8.875, "c": 9.619, "beta": 90.51}, "sites": [["Y", "4a", 0, 0.0051, 0], ["Cr", "4a", 0.0004, 0.3311, 0.2506], ["Sn", "4a", 0.4901, 0.1681, 0.2478], ["O", "4a", 0.1184, 0.4821, 0.3598], ["O", "4a", 0.1503, 0.1857, 0.3591], ["O", "4a", 0.1812, 0.1759, 0.8609], ["O", "4a", 0.2841, 0.3285, 0.1383], ["O", "4a", 0.3277, 0.3064, 0.6386], ["O", "4a", 0.3453, 0.0068, 0.6381]], "relaxed_in": "r²SCAN+U (U = 1 eV on Cr)", "starting_structure": "a calculated one from the Open Quantum Materials Database"}, "values": {"curie_temperature_K": 65, "mean_field_temperature_K": 84, "curie_weiss_temperature_K": 84, "model_keeps_the_order": true, "magnon_bandwidth_meV": 63, "spin_wave_stiffness_meV_Å2": 202, "exchange_stiffness_pJ_per_m": 0.73, "mean_spins_with_what_they_induce_μB": {"Cr": 1.0}, "chief_couplings": [{"pair": "Cr–Cr", "distance_Å": 5.14, "neighbours": 2, "J_meV": 3.04}, {"pair": "Cr–Cr", "distance_Å": 5.14, "neighbours": 2, "J_meV": 1.88}, {"pair": "Cr–Cr", "distance_Å": 5.18, "neighbours": 2, "J_meV": 3.1}, {"pair": "Cr–Cr", "distance_Å": 5.63, "neighbours": 2, "J_meV": 0.58}, {"pair": "Cr–Cr", "distance_Å": 5.67, "neighbours": 2, "J_meV": 0.95}, {"pair": "Cr–Cr", "distance_Å": 5.67, "neighbours": 2, "J_meV": 0.82}, {"pair": "Cr–Cr", "distance_Å": 7.59, "neighbours": 2, "J_meV": 0.51}]}, "ground_state": {"method": "r²SCAN+U", "program": "dft", "energy_above_hull_meV_per_atom": 173, "magnetic_order": "ferromagnetic"}, "notes_on_the_results": {"notes": ["They are fitted to E = −Σ J e·e over pairs of unit vectors, so a positive J favours parallel spins. There are 7 couplings, out to 7.6 Å, which take in those of longer bonds. The fit misses the energies by 0.01 meV per spin, where those energies span 14 meV per spin.", "All of one atom's couplings add up to: Cr +21.8 meV.", "In the model this order is stable against every small turn, so no spiral, canting or other order lies lower.", "The magnons are from linear spin-wave theory without anisotropy. Their stiffness is the geometric mean of three principal values that run from 130 to 250 meV Å².", "The remaining notes are on the crystal's structure and ground state.", "The crystal's relaxation began in space group P-31c with 18 atoms in the primitive cell, and didn't keep that symmetry.", "In our tests on oxides of tetravalent or pentavalent Cr, so narrow a gap in r²SCAN with a U was typically a quarter of HSE06's. So it may be several times too narrow, though the only one that we could set against measurement was too wide."]}, "run_times": {"this_property": ["r²SCAN+U single point, 15 runs (spin-polarised): from 17 s (18 atoms, 108 k-points) to 62 s (36 atoms, 54 k-points) on 16 vCPUs (AMD EPYC), summing to 11 min.", "UppASD, classical Heisenberg Monte Carlo temperature scan with the model's ground state and spin waves (2 spins and 14 couplings per cell, supercells of some thousands of spins): 19 s on 16 vCPUs (AMD EPYC).", "Together these used 3.1 vCPU-hours."]}}